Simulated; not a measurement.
{"formula": "VCrMn2", "space_group": "P4/mmm", "property": "Bader charges", "method": {"name": "r²SCAN, with Bader's analysis of the density", "program": "our DFT code", "known_error": "In our tests on over 100 crystals, our DFT code's and VASP's mean charges of an element differed by 0.01 e in the median, and by about 0.3 e at most, in perchlorates, where our DFT code's match a calculation with all the electrons."}, "notes": ["A Bader charge is not an oxidation state: in a salt it's usually smaller, and in an alloy it also counts how the atoms share the space.", "Our own script averages the atoms' charges, and gives any maximum of the density on a bond between two like atoms of a non-metal or metalloid to those atoms.", "Electrons between the atoms, as in an electride, count as an atom's unless the density has a maximum there.", "The remaining notes are on the crystal's structure and ground state.", "r²SCAN can give a metal moments that are too large, or that the real one lacks, and can choose the wrong order.", "r²SCAN's large moments on Mn made several metals' volumes over 5% too large in our tests."], "values": {"mean_charges_e": {"V": 0.57, "Cr": 0.12, "Mn": -0.34}, "mean_basin_volumes_Å3": {"V": 12.1, "Cr": 13.6, "Mn": 14.8}}, "structure": {"cell": {"a": 4.278, "c": 3.021}, "sites": [["V", "1a", 0, 0, 0], ["Cr", "1c", 0.5, 0.5, 0], ["Mn", "2e", 0, 0.5, 0.5]], "relaxed_in": "r²SCAN", "starting_structure": "a calculated one from the Alexandria database"}, "ground_state": {"method": "r²SCAN", "program": "our DFT code", "energy_above_hull_meV_per_atom": 0, "magnetic_order": "ferrimagnetic"}, "run_times": {"this_property": ["Our DFT code, r²SCAN single point with Bader charges (4 atoms, 3,630 k-points, spin-polarised): 80 s on 4 vCPUs (AMD EPYC)."]}}